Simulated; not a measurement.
{"formula": "KLi2SbI6", "space_group": "R-3", "property": "orbital make-up of the electronic states", "method": {"name": "r²SCAN+rVV10, with Löwdin's projections of the states", "program": "our DFT code", "known_error": "In our tests on 61 crystals, our DFT code and VASP agreed within 0.05 eV on a centre and 1 point on a share nine times in ten, but another choice of orbitals often changes a share by 10 to 60% of itself, and typically moves a centre by 0.1 eV, or by 0.3 for an early metal's d and 0.7 for a metal's p."}, "notes": ["Our DFT code projects the states on free atoms' orbitals, made orthogonal by Löwdin's method, and our own script averages over energy, so counts and shares are approximate.", "A shell's centre is the mean energy of the middle 80% of its filled states, over all its element's atoms, and its marks are the means around their 10% and 90% points. Its count includes its share of the bonds, so a formally empty shell has one too.", "Energies are from the valence-band top, and states are counted down to −17 eV. A shell may have gaps between its marks, so its centre is a mean and needn't be a level. Weight in a distant band can pull a mark far out, and the centre too.", "The shares of the highest filled and the lowest empty state are means over any states that are degenerate with them. Those within 0.3 eV can differ, since a flatter band nearby can outweigh that state.", "The rest of the states lies in shells that aren't named, such as most elements' outer s, or in no orbital, as between the atoms. Most metals' empty p shells aren't projected on, so their neighbours' counts and shares take in part of that weight.", "These states are calculated without spin–orbit coupling, which would split I 5p and Sb 5p.", "The remaining notes are on the crystal's structure and ground state.", "The gap of a halide in r²SCAN+rVV10 is typically 25 to 35% too narrow, by our tests.", "With spin–orbit coupling a gap in r²SCAN+rVV10 is usually too narrow, so it needn't be nearer the real one than the gap without."], "structure": {"cell": {"a": 7.444, "c": 24.373}, "sites": [["K", "3a", 0, 0, 0], ["Li", "6c", 0, 0, 0.1676], ["Sb", "3b", 0, 0, 0.5], ["I", "18f", -0.003, 0.3241, 0.7632]], "relaxed_in": "r²SCAN+rVV10", "starting_structure": "a calculated one from the Alexandria database"}, "values": {"filled_shells": {"K 3p": {"electrons_per_atom": 6.0, "centre_eV": -13.16, "lower_mark_eV": -13.2, "upper_mark_eV": -13.0}, "Sb 5s": {"electrons_per_atom": 2.0, "centre_eV": -7.9, "lower_mark_eV": -12.0, "upper_mark_eV": -0.3}, "Sb 5p": {"electrons_per_atom": 2.4, "centre_eV": null, "lower_mark_eV": null, "upper_mark_eV": -2.6}, "I 5p": {"electrons_per_atom": 5.5, "centre_eV": -1.49, "lower_mark_eV": -3.1, "upper_mark_eV": -0.5}}, "shares_within_0.3_eV_of_the_valence_band_top_percent": {"I 5p": 84, "Sb 5s": 15, "the rest": 1}, "shares_within_0.3_eV_of_the_conduction_band_bottom_percent": {"Sb 5p": 54, "I 5p": 34, "the rest": 12}, "shares_of_the_highest_filled_state_percent": {"I 5p": 85, "Sb 5s": 14, "the rest": 1}, "shares_of_the_lowest_empty_state_percent": {"Sb 5p": 54, "I 5p": 32, "the rest": 14}}, "ground_state": {"method": "r²SCAN+rVV10", "program": "our DFT code", "energy_above_hull_meV_per_atom": 26, "magnetic_order": "none"}, "notes_on_the_results": {"notes": ["Part of Sb 5p lies far down, among the s bands, which pull its lower mark down to −9.8 eV, and can pull its centre too, which comes out at −3.75 eV, so neither is given as a value.", "The highest energy at which K 3p holds most of the states is −13.12 eV, and the next band begins 0.50 eV above that."]}, "run_times": {"this_property": ["Our DFT code, r²SCAN+rVV10 single point with density of states (10 atoms, 4×4×4 k-mesh, 9×9×9 k-mesh for the density of states): 46 s on 16 vCPUs (Intel Xeon)."]}}